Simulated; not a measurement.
{"material": "amorphous Y₀.₆Si₀.₄O₁.₇ on GaN", "family": "amorphous insulators on GaN and silicon carbide", "design": {"channel": "GaN", "host": "Y", "guest": "Si", "share": 0.4, "nitrogen": 0}, "what": "one periodic stack of amorphous Y₀.₆Si₀.₄O₁.₇ and GaN(0001), with two interfaces", "formula": "Ga120Y24H18N120O77Si16", "method": "Quenched from the melt with the learned potential PET-MAD, and partly relaxed in r²SCAN with the channel's inner planes held. The barriers use this stack's line-up, HSE06 edges for the channel, and dielectric-dependent PBE0 edges for the vibrating glass. The channel is two mirrored halves, whose backs are capped with hydrogen and face each other across a gap.", "check_against_measurements": {"summary": "Barriers for holes were compared with 18 photoemission values from three groups, mostly of simple oxides on GaN. A change of insulator within one group's values was 0.63 eV off, against 1.03 eV for predicting no change, but among the metal oxides alone it was hardly better than predicting no change. Barriers for electrons failed the same check (1.6 eV off, no better than no change), and oxynitrides, the interface's own dipole and the other properties are unchecked.", "properties": {"barrier for holes": {"bar": "missed, with an error in a change of 0.63 eV, where 0.5 was allowed and predicting no change gives 1.03", "least_change_taken_as_resolved": "0.65 eV"}}, "failed": {"barrier for electrons": "an error in a change of 1.63 eV, against a bar of 0.50 and 1.60 for predicting no change"}}, "known_limit": "Against 12 measured cases on GaN and SiC, ten of this method's conduction edges were within about 0.8 eV, as often high as low. MgO's was about 3 eV too low, and that of an oxide of Al and Ti 1.5 eV too high. So a change in the barrier for electrons between insulators was no better than predicting none.", "caveats": ["By our own rule, a cell is partly crystallised if its cations' strongest Bragg peak is over half a perfect crystal's. Glassy ones have 0.15 to 0.4 of it, and some lie between.", "The hybrid's gaps of these glasses can miss those of real films by about 2 eV either way. Silica's is 9.9 eV against a measured 8.9 (Afanas'ev and Stesmans, 2000), and MgO's barriers on GaN are 2.3 eV for holes and 0.1 for electrons, against a measured 1.2 and 2.8 (Supardan and colleagues, 2019)."], "quench_ps": 13.8, "partly_crystallised": false, "strongest_bragg_peak_of_the_cations": 0.165, "barriers_ev": {"electrons": 2.687, "holes": 1.066}, "r2scan_gap_at_one_k_point_ev": 2.115, "largest_force_left_ev_angstrom": 0.072, "structure_from_learned_potential": {"lattice_angstrom": [[9.567, 5.524, 0.0], [-9.567, 5.524, 0.0], [0.0, 0.0, 46.856]], "sites_fractional": [["Ga", 0.0014, 0.5014, 0.5909], ["Ga", 0.1657, 0.8334, 0.5986], ["Ga", 0.0019, 0.9971, 0.5995], ["Ga", 0.164, 0.3285, 0.6012], ["Ga", 0.339, 0.6754, 0.599], ["Ga", 0.3356, 0.1677, 0.6005], ["Ga", 0.5046, 0.5019, 0.6], ["Ga", 0.6682, 0.8332, 0.5978], ["Ga", 0.5036, 0.0044, 0.5996], ["Ga", 0.6681, 0.3354, 0.5977], ["Ga", 0.8332, 0.6692, 0.5969], ["Ga", 0.8346, 0.1674, 0.5975], ["N", 0.1685, 0.668, 0.5844], ["N", 0.3344, 0.9994, 0.5861], ["N", 0.1668, 0.1652, 0.5858], ["N", 0.333, 0.5013, 0.5879], ["N", 0.5053, 0.8399, 0.5846], ["N", 0.5019, 0.3348, 0.5851], ["N", 0.6663, 0.6658, 0.5842], ["N", 0.8371, 0.0015, 0.5857], ["N", 0.6696, 0.1698, 0.5841], ["N", 0.8346, 0.5023, 0.5842], ["N", 0.9997, 0.8336, 0.5836], ["N", 0.0028, 0.3343, 0.585], ["Ga", 0.1689, 0.669, 0.5424], ["Ga", 0.3341, 0.0006, 0.5441], ["Ga", 0.1668, 0.166, 0.5441], ["Ga", 0.3333, 0.5, 0.5447], ["Ga", 0.5011, 0.8351, 0.5433], ["Ga", 0.4996, 0.3333, 0.5436], ["Ga", 0.6659, 0.6661, 0.543], ["Ga", 0.8342, 0.9996, 0.5436], ["Ga", 0.6665, 0.1666, 0.543], ["Ga", 0.8316, 0.5001, 0.5421], ["Ga", 0.0002, 0.834, 0.5428], ["Ga", 0.0008, 0.3316, 0.5426], ["N", 0.0, 0.5, 0.5297], ["N", 0.1667, 0.8333, 0.5297], ["N", 0.0, 0.0, 0.5297], ["N", 0.1667, 0.3333, 0.5297], ["N", 0.3333, 0.6667, 0.5297], ["N", 0.3333, 0.1667, 0.5297], ["N", 0.5, 0.5, 0.5297], ["N", 0.6667, 0.8333, 0.5297], ["N", 0.5, 0.0, 0.5297], ["N", 0.6667, 0.3333, 0.5297], ["N", 0.8333, 0.6667, 0.5297], ["N", 0.8333, 0.1667, 0.5297], ["Ga", 0.0, 0.5, 0.4879], ["Ga", 0.1667, 0.8333, 0.4879], ["Ga", 0.0, 0.0, 0.4879], ["Ga", 0.1667, 0.3333, 0.4879], ["Ga", 0.3333, 0.6667, 0.4879], ["Ga", 0.3333, 0.1667, 0.4879], ["Ga", 0.5, 0.5, 0.4879], ["Ga", 0.6667, 0.8333, 0.4879], ["Ga", 0.5, 0.0, 0.4879], ["Ga", 0.6667, 0.3333, 0.4879], ["Ga", 0.8333, 0.6667, 0.4879], ["Ga", 0.8333, 0.1667, 0.4879], ["N", 0.1667, 0.6667, 0.4743], ["N", 0.3333, 1.0, 0.4743], ["N", 0.1667, 0.1667, 0.4743], ["N", 0.3333, 0.5, 0.4743], ["N", 0.5, 0.8333, 0.4743], ["N", 0.5, 0.3333, 0.4743], ["N", 0.6667, 0.6667, 0.4743], ["N", 0.8333, 1.0, 0.4743], ["N", 0.6667, 0.1667, 0.4743], ["N", 0.8333, 0.5, 0.4743], ["N", 0.0, 0.8333, 0.4743], ["N", 1.0, 0.3333, 0.4743], ["Ga", 0.1667, 0.6667, 0.4325], ["Ga", 0.3333, 1.0, 0.4325], ["Ga", 0.1667, 0.1667, 0.4325], ["Ga", 0.3333, 0.5, 0.4325], ["Ga", 0.5, 0.8333, 0.4325], ["Ga", 0.5, 0.3333, 0.4325], ["Ga", 0.6667, 0.6667, 0.4325], ["Ga", 0.8333, 1.0, 0.4325], ["Ga", 0.6667, 0.1667, 0.4325], ["Ga", 0.8333, 0.5, 0.4325], ["Ga", 0.0, 0.8333, 0.4325], ["Ga", 1.0, 0.3333, 0.4325], ["N", 0.0, 0.5, 0.4189], ["N", 0.1667, 0.8333, 0.4189], ["N", 0.0, 0.0, 0.4189], ["N", 0.1667, 0.3333, 0.4189], ["N", 0.3333, 0.6667, 0.4189], ["N", 0.3333, 0.1667, 0.4189], ["N", 0.5, 0.5, 0.4189], ["N", 0.6667, 0.8333, 0.4189], ["N", 0.5, 0.0, 0.4189], ["N", 0.6667, 0.3333, 0.4189], ["N", 0.8333, 0.6667, 0.4189], ["N", 0.8333, 0.1667, 0.4189], ["Ga", 0.0, 0.5, 0.3771], ["Ga", 0.1667, 0.8333, 0.3771], ["Ga", 0.0, 0.0, 0.3771], ["Ga", 0.1667, 0.3333, 0.3771], ["Ga", 0.3333, 0.6667, 0.3771], ["Ga", 0.3333, 0.1667, 0.3771], ["Ga", 0.5, 0.5, 0.3771], ["Ga", 0.6667, 0.8333, 0.3771], ["Ga", 0.5, 0.0, 0.3771], ["Ga", 0.6667, 0.3333, 0.3771], ["Ga", 0.8333, 0.6667, 0.3771], ["Ga", 0.8333, 0.1667, 0.3771], ["N", 0.1667, 0.6667, 0.3634], ["N", 0.3333, 1.0, 0.3634], ["N", 0.1667, 0.1667, 0.3634], ["N", 0.3333, 0.5, 0.3634], ["N", 0.5, 0.8333, 0.3634], ["N", 0.5, 0.3333, 0.3634], ["N", 0.6667, 0.6667, 0.3634], ["N", 0.8333, 1.0, 0.3634], ["N", 0.6667, 0.1667, 0.3634], ["N", 0.8333, 0.5, 0.3634], ["N", 0.0, 0.8333, 0.3634], ["N", 1.0, 0.3333, 0.3634], ["H", 0.3333, 1.0, 0.3417], ["H", 0.1667, 0.1667, 0.3417], ["H", 0.3333, 0.5, 0.3417], ["H", 0.5, 0.8333, 0.3417], ["H", 0.6667, 0.6667, 0.3417], ["H", 0.6667, 0.1667, 0.3417], ["H", 0.8333, 0.5, 0.3417], ["H", 0.0, 0.8333, 0.3417], ["H", 1.0, 0.3333, 0.3417], ["Ga", 0.9747, 0.4823, 0.9997], ["Ga", 0.166, 0.8292, 0.0003], ["Ga", 0.0019, 0.9979, 0.0029], ["Ga", 0.1662, 0.3333, 0.0029], ["Ga", 0.3257, 0.6594, 0.9987], ["Ga", 0.3355, 0.1693, 0.0006], ["Ga", 0.5013, 0.4985, 0.9993], ["Ga", 0.6636, 0.8305, 0.0009], ["Ga", 0.5047, 0.0068, 0.9981], ["Ga", 0.6828, 0.3318, 0.0001], ["Ga", 0.8346, 0.6674, 0.9985], ["Ga", 0.834, 0.1655, 0.998], ["N", 0.1546, 0.6549, 0.0119], ["N", 0.3332, 0.9994, 0.0126], ["N", 0.1687, 0.1666, 0.0148], ["N", 0.3351, 0.5012, 0.0142], ["N", 0.4931, 0.8314, 0.0116], ["N", 0.5088, 0.332, 0.0122], ["N", 0.6657, 0.6645, 0.0131], ["N", 0.833, 0.9997, 0.0144], ["N", 0.6699, 0.1619, 0.0147], ["N", 0.8291, 0.5038, 0.0159], ["N", 0.0031, 0.8318, 0.0144], ["N", 0.9976, 0.3297, 0.0135], ["Ga", 0.1646, 0.6645, 0.0546], ["Ga", 0.3338, 0.0001, 0.0549], ["Ga", 0.1671, 0.1664, 0.0562], ["Ga", 0.3345, 0.5012, 0.0555], ["Ga", 0.4989, 0.8335, 0.0544], ["Ga", 0.5023, 0.3337, 0.0547], ["Ga", 0.6671, 0.666, 0.0549], ["Ga", 0.833, 0.0007, 0.0555], ["Ga", 0.6673, 0.1659, 0.0556], ["Ga", 0.833, 0.5009, 0.0562], ["Ga", 0.0001, 0.8322, 0.0556], ["Ga", 0.9987, 0.3325, 0.0554], ["N", 0.0, 0.5, 0.0691], ["N", 0.1667, 0.8333, 0.0691], ["N", 0.0, 0.0, 0.0691], ["N", 0.1667, 0.3333, 0.0691], ["N", 0.3333, 0.6667, 0.0691], ["N", 0.3333, 0.1667, 0.0691], ["N", 0.5, 0.5, 0.0691], ["N", 0.6667, 0.8333, 0.0691], ["N", 0.5, 0.0, 0.0691], ["N", 0.6667, 0.3333, 0.0691], ["N", 0.8333, 0.6667, 0.0691], ["N", 0.8333, 0.1667, 0.0691], ["Ga", 0.0, 0.5, 0.1109], ["Ga", 0.1667, 0.8333, 0.1109], ["Ga", 0.0, 0.0, 0.1109], ["Ga", 0.1667, 0.3333, 0.1109], ["Ga", 0.3333, 0.6667, 0.1109], ["Ga", 0.3333, 0.1667, 0.1109], ["Ga", 0.5, 0.5, 0.1109], ["Ga", 0.6667, 0.8333, 0.1109], ["Ga", 0.5, 0.0, 0.1109], ["Ga", 0.6667, 0.3333, 0.1109], ["Ga", 0.8333, 0.6667, 0.1109], ["Ga", 0.8333, 0.1667, 0.1109], ["N", 0.1667, 0.6667, 0.1245], ["N", 0.3333, 1.0, 0.1245], ["N", 0.1667, 0.1667, 0.1245], ["N", 0.3333, 0.5, 0.1245], ["N", 0.5, 0.8333, 0.1245], ["N", 0.5, 0.3333, 0.1245], ["N", 0.6667, 0.6667, 0.1245], ["N", 0.8333, 1.0, 0.1245], ["N", 0.6667, 0.1667, 0.1245], ["N", 0.8333, 0.5, 0.1245], ["N", 0.0, 0.8333, 0.1245], ["N", 1.0, 0.3333, 0.1245], ["Ga", 0.1667, 0.6667, 0.1663], ["Ga", 0.3333, 1.0, 0.1663], ["Ga", 0.1667, 0.1667, 0.1663], ["Ga", 0.3333, 0.5, 0.1663], ["Ga", 0.5, 0.8333, 0.1663], ["Ga", 0.5, 0.3333, 0.1663], ["Ga", 0.6667, 0.6667, 0.1663], ["Ga", 0.8333, 1.0, 0.1663], ["Ga", 0.6667, 0.1667, 0.1663], ["Ga", 0.8333, 0.5, 0.1663], ["Ga", 0.0, 0.8333, 0.1663], ["Ga", 1.0, 0.3333, 0.1663], ["N", 0.0, 0.5, 0.1799], ["N", 0.1667, 0.8333, 0.1799], ["N", 0.0, 0.0, 0.1799], ["N", 0.1667, 0.3333, 0.1799], ["N", 0.3333, 0.6667, 0.1799], ["N", 0.3333, 0.1667, 0.1799], ["N", 0.5, 0.5, 0.1799], ["N", 0.6667, 0.8333, 0.1799], ["N", 0.5, 0.0, 0.1799], ["N", 0.6667, 0.3333, 0.1799], ["N", 0.8333, 0.6667, 0.1799], ["N", 0.8333, 0.1667, 0.1799], ["Ga", 0.0, 0.5, 0.2217], ["Ga", 0.1667, 0.8333, 0.2217], ["Ga", 0.0, 0.0, 0.2217], ["Ga", 0.1667, 0.3333, 0.2217], ["Ga", 0.3333, 0.6667, 0.2217], ["Ga", 0.3333, 0.1667, 0.2217], ["Ga", 0.5, 0.5, 0.2217], ["Ga", 0.6667, 0.8333, 0.2217], ["Ga", 0.5, 0.0, 0.2217], ["Ga", 0.6667, 0.3333, 0.2217], ["Ga", 0.8333, 0.6667, 0.2217], ["Ga", 0.8333, 0.1667, 0.2217], ["N", 0.1667, 0.6667, 0.2354], ["N", 0.3333, 1.0, 0.2354], ["N", 0.1667, 0.1667, 0.2354], ["N", 0.3333, 0.5, 0.2354], ["N", 0.5, 0.8333, 0.2354], ["N", 0.5, 0.3333, 0.2354], ["N", 0.6667, 0.6667, 0.2354], ["N", 0.8333, 1.0, 0.2354], ["N", 0.6667, 0.1667, 0.2354], ["N", 0.8333, 0.5, 0.2354], ["N", 0.0, 0.8333, 0.2354], ["N", 1.0, 0.3333, 0.2354], ["H", 0.3333, 1.0, 0.2571], ["H", 0.1667, 0.1667, 0.2571], ["H", 0.3333, 0.5, 0.2571], ["H", 0.5, 0.8333, 0.2571], ["H", 0.6667, 0.6667, 0.2571], ["H", 0.6667, 0.1667, 0.2571], ["H", 0.8333, 0.5, 0.2571], ["H", 0.0, 0.8333, 0.2571], ["H", 1.0, 0.3333, 0.2571], ["O", 0.292, 0.8556, 0.6812], ["Y", 0.1205, 0.779, 0.7134], ["O", 0.1023, 0.633, 0.9224], ["O", 0.3632, 0.7413, 0.8468], ["O", 0.4578, 0.2083, 0.7547], ["O", 0.8338, 0.6174, 0.8236], ["O", 0.905, 0.3093, 0.9015], ["O", 0.4694, 0.9764, 0.7697], ["O", 0.4929, 0.3311, 0.6879], ["O", 0.6896, 0.2, 0.6824], ["O", 0.1976, 0.1399, 0.689], ["O", 0.9358, 0.01, 0.8681], ["O", 0.8011, 0.0189, 0.8231], ["Si", 0.3144, 0.3358, 0.9505], ["O", 0.7537, 0.3584, 0.8417], ["Y", 0.7294, 0.2004, 0.9316], ["O", 0.4149, 0.1482, 0.8108], ["O", 0.4286, 0.6222, 0.7283], ["Y", 0.7054, 0.9031, 0.7822], ["O", 0.6523, 0.5888, 0.7351], ["O", 0.1727, 0.9922, 0.912], ["Y", 0.4948, 0.9258, 0.8785], ["O", 0.537, 0.0759, 0.9612], ["O", 0.6888, 0.8421, 0.9622], ["Y", 0.3281, 0.3497, 0.6644], ["Y", 0.0995, 0.6021, 0.7746], ["Si", 0.7007, 0.2001, 0.6488], ["O", 0.9714, 0.7799, 0.6835], ["O", 0.8412, 0.6718, 0.6366], ["O", 0.866, 0.6612, 0.9613], ["O", 0.9902, 0.7057, 0.7515], ["Si", 0.3858, 0.6523, 0.8213], ["Si", 0.9723, 0.1873, 0.7482], ["O", 0.0267, 0.2363, 0.8369], ["Si", 0.8727, 0.4929, 0.8239], ["O", 0.3235, 0.1962, 0.9607], ["O", 0.8097, 0.1053, 0.759], ["Y", 0.522, 0.2415, 0.8553], ["O", 0.1779, 0.6064, 0.7283], ["Si", 0.9838, 0.81, 0.6498], ["O", 0.2926, 0.9193, 0.8604], ["Y", 0.7669, 0.5882, 0.7737], ["O", 0.8861, 0.4705, 0.7899], ["Si", 0.7923, 0.9316, 0.888], ["O", 0.1784, 0.8106, 0.7964], ["O", 0.784, 0.9664, 0.6809], ["Y", 0.0598, 0.9083, 0.7787], ["Y", 0.1529, 0.6712, 0.872], ["O", 0.2025, 0.8403, 0.9596], ["Y", 0.0003, 0.1271, 0.6722], ["O", 0.5441, 0.1465, 0.9007], ["Y", 0.3725, 0.4303, 0.8761], ["O", 0.6537, 0.8017, 0.6356], ["O", 0.5813, 0.4515, 0.8747], ["Y", 0.2648, 0.2234, 0.7323], ["O", 0.5846, 0.0744, 0.8451], ["O", 0.8319, 0.8067, 0.7823], ["O", 0.8447, 0.1143, 0.9572], ["O", 0.6275, 0.6889, 0.6873], ["Si", 0.358, 0.7675, 0.6675], ["O", 0.4575, 0.4697, 0.9612], ["O", 0.2483, 0.5744, 0.8003], ["O", 0.5188, 0.4934, 0.639], ["Y", 0.1929, 0.3545, 0.8046], ["Si", 0.2432, 0.7378, 0.9403], ["O", 0.0163, 0.531, 0.8402], ["Si", 0.5958, 0.6863, 0.7234], ["O", 0.3913, 0.5153, 0.8318], ["O", 0.287, 0.6438, 0.9592], ["O", 0.1359, 0.2925, 0.6397], ["O", 0.4908, 0.054, 0.7167], ["Y", 0.9979, 0.8008, 0.93], ["O", 0.8561, 0.9204, 0.9187], ["Y", 0.3906, 0.931, 0.8136], ["O", 0.8281, 0.1804, 0.6369], ["Si", 0.2762, 0.5517, 0.7132], ["O", 0.971, 0.7424, 0.8833], ["O", 0.1195, 0.8149, 0.636], ["O", 0.9789, 0.9697, 0.9639], ["O", 0.5229, 0.8522, 0.678], ["Y", 0.3687, 0.0573, 0.9317], ["Si", 0.417, 0.0451, 0.7466], ["Y", 0.8212, 0.2156, 0.8575], ["O", 0.5449, 0.072, 0.6376], ["O", 0.7242, 0.0311, 0.8924], ["Si", 0.9549, 0.0662, 0.8339], ["O", 0.3443, 0.1817, 0.6387], ["Si", 0.8383, 0.9633, 0.9516], ["O", 0.5868, 0.4117, 0.7946], ["Y", 0.4169, 0.106, 0.675], ["O", 0.3121, 0.2216, 0.8619], ["O", 0.315, 0.2882, 0.7804], ["Y", 0.6978, 0.0521, 0.7153], ["Y", 0.1551, 0.0012, 0.8672], ["O", 0.8232, 0.349, 0.9709], ["O", 0.245, 0.9784, 0.7404], ["O", 0.2398, 0.3904, 0.7087], ["Y", 0.671, 0.5082, 0.669], ["O", 0.9457, 0.1932, 0.7136], ["O", 0.7079, 0.347, 0.6373], ["Y", 0.7618, 0.6424, 0.8643], ["O", 0.5075, 0.7772, 0.8032], ["O", 0.3448, 0.7527, 0.6336], ["Si", 0.6523, 0.8283, 0.6685], ["O", 0.0543, 0.0956, 0.7521], ["O", 0.1732, 0.3316, 0.9637], ["Si", 0.4505, 0.2693, 0.7872], ["O", 0.2795, 0.3408, 0.9175], ["O", 0.0688, 0.3327, 0.7656], ["O", 0.9822, 0.9545, 0.6394], ["O", 0.0587, 0.0189, 0.8206], ["O", 0.6813, 0.7837, 0.8752], ["O", 0.2241, 0.5205, 0.8856], ["Y", 0.1116, 0.4216, 0.9219], ["O", 0.3564, 0.8445, 0.9174], ["O", 0.2935, 0.6079, 0.6798], ["O", 0.6617, 0.8449, 0.7347]]}, "structure_after_r2scan": {"lattice_angstrom": [[9.567, 5.524, 0.0], [-9.567, 5.524, 0.0], [0.0, 0.0, 46.856]], "sites_fractional": [["Ga", 0.0009, 0.5015, 0.5916], ["Ga", 0.1648, 0.8323, 0.5991], ["Ga", 0.0019, 0.9971, 0.5999], ["Ga", 0.1638, 0.329, 0.6013], ["Ga", 0.3389, 0.677, 0.5993], ["Ga", 0.3351, 0.1676, 0.6012], ["Ga", 0.5037, 0.5024, 0.6005], ["Ga", 0.6677, 0.8334, 0.5979], ["Ga", 0.5022, 0.0033, 0.5999], ["Ga", 0.6675, 0.3356, 0.5978], ["Ga", 0.8326, 0.6693, 0.597], ["Ga", 0.8341, 0.1678, 0.5977], ["N", 0.1681, 0.6679, 0.5845], ["N", 0.3334, 0.9991, 0.5864], ["N", 0.1668, 0.1653, 0.586], ["N", 0.3327, 0.5025, 0.588], ["N", 0.5053, 0.84, 0.5845], ["N", 0.5012, 0.3349, 0.5853], ["N", 0.6657, 0.6662, 0.5843], ["N", 0.8371, 0.0019, 0.5859], ["N", 0.669, 0.1697, 0.5841], ["N", 0.8342, 0.5026, 0.5843], ["N", 0.9994, 0.8338, 0.5838], ["N", 0.0022, 0.3345, 0.5849], ["Ga", 0.1688, 0.669, 0.5426], ["Ga", 0.3339, 0.0007, 0.5444], ["Ga", 0.1669, 0.1659, 0.5443], ["Ga", 0.3333, 0.5001, 0.5449], ["Ga", 0.5012, 0.8352, 0.5434], ["Ga", 0.4993, 0.3332, 0.5439], ["Ga", 0.6657, 0.6661, 0.5432], ["Ga", 0.8343, 0.9997, 0.5438], ["Ga", 0.6663, 0.1666, 0.5432], ["Ga", 0.8317, 0.5003, 0.5423], ["Ga", 0.0001, 0.8342, 0.543], ["Ga", 0.0008, 0.3318, 0.5428], ["N", 0.0, 0.5, 0.5297], ["N", 0.1667, 0.8333, 0.5297], ["N", 0.0, 0.0, 0.5297], ["N", 0.1667, 0.3333, 0.5297], ["N", 0.3333, 0.6667, 0.5297], ["N", 0.3333, 0.1667, 0.5297], ["N", 0.5, 0.5, 0.5297], ["N", 0.6667, 0.8333, 0.5297], ["N", 0.5, 0.0, 0.5297], ["N", 0.6667, 0.3333, 0.5297], ["N", 0.8333, 0.6667, 0.5297], ["N", 0.8333, 0.1667, 0.5297], ["Ga", 0.0, 0.5, 0.4879], ["Ga", 0.1667, 0.8333, 0.4879], ["Ga", 0.0, 0.0, 0.4879], ["Ga", 0.1667, 0.3333, 0.4879], ["Ga", 0.3333, 0.6667, 0.4879], ["Ga", 0.3333, 0.1667, 0.4879], ["Ga", 0.5, 0.5, 0.4879], ["Ga", 0.6667, 0.8333, 0.4879], ["Ga", 0.5, 0.0, 0.4879], ["Ga", 0.6667, 0.3333, 0.4879], ["Ga", 0.8333, 0.6667, 0.4879], ["Ga", 0.8333, 0.1667, 0.4879], ["N", 0.1667, 0.6667, 0.4743], ["N", 0.3333, 1.0, 0.4743], ["N", 0.1667, 0.1667, 0.4743], ["N", 0.3333, 0.5, 0.4743], ["N", 0.5, 0.8333, 0.4743], ["N", 0.5, 0.3333, 0.4743], ["N", 0.6667, 0.6667, 0.4743], ["N", 0.8333, 1.0, 0.4743], ["N", 0.6667, 0.1667, 0.4743], ["N", 0.8333, 0.5, 0.4743], ["N", 0.0, 0.8333, 0.4743], ["N", 1.0, 0.3333, 0.4743], ["Ga", 0.1667, 0.6667, 0.4325], ["Ga", 0.3333, 1.0, 0.4325], ["Ga", 0.1667, 0.1667, 0.4325], ["Ga", 0.3333, 0.5, 0.4325], ["Ga", 0.5, 0.8333, 0.4325], ["Ga", 0.5, 0.3333, 0.4325], ["Ga", 0.6667, 0.6667, 0.4325], ["Ga", 0.8333, 1.0, 0.4325], ["Ga", 0.6667, 0.1667, 0.4325], ["Ga", 0.8333, 0.5, 0.4325], ["Ga", 0.0, 0.8333, 0.4325], ["Ga", 1.0, 0.3333, 0.4325], ["N", 0.0, 0.5, 0.4189], ["N", 0.1667, 0.8333, 0.4189], ["N", 0.0, 0.0, 0.4189], ["N", 0.1667, 0.3333, 0.4189], ["N", 0.3333, 0.6667, 0.4189], ["N", 0.3333, 0.1667, 0.4189], ["N", 0.5, 0.5, 0.4189], ["N", 0.6667, 0.8333, 0.4189], ["N", 0.5, 0.0, 0.4189], ["N", 0.6667, 0.3333, 0.4189], ["N", 0.8333, 0.6667, 0.4189], ["N", 0.8333, 0.1667, 0.4189], ["Ga", 0.0, 0.5, 0.3771], ["Ga", 0.1667, 0.8333, 0.3771], ["Ga", 0.0, 0.0, 0.3771], ["Ga", 0.1667, 0.3333, 0.3771], ["Ga", 0.3333, 0.6667, 0.3771], ["Ga", 0.3333, 0.1667, 0.3771], ["Ga", 0.5, 0.5, 0.3771], ["Ga", 0.6667, 0.8333, 0.3771], ["Ga", 0.5, 0.0, 0.3771], ["Ga", 0.6667, 0.3333, 0.3771], ["Ga", 0.8333, 0.6667, 0.3771], ["Ga", 0.8333, 0.1667, 0.3771], ["N", 0.1667, 0.6667, 0.3634], ["N", 0.3333, 1.0, 0.3634], ["N", 0.1667, 0.1667, 0.3634], ["N", 0.3333, 0.5, 0.3634], ["N", 0.5, 0.8333, 0.3634], ["N", 0.5, 0.3333, 0.3634], ["N", 0.6667, 0.6667, 0.3634], ["N", 0.8333, 1.0, 0.3634], ["N", 0.6667, 0.1667, 0.3634], ["N", 0.8333, 0.5, 0.3634], ["N", 0.0, 0.8333, 0.3634], ["N", 1.0, 0.3333, 0.3634], ["H", 0.3333, 1.0, 0.3417], ["H", 0.1667, 0.1667, 0.3417], ["H", 0.3333, 0.5, 0.3417], ["H", 0.5, 0.8333, 0.3417], ["H", 0.6667, 0.6667, 0.3417], ["H", 0.6667, 0.1667, 0.3417], ["H", 0.8333, 0.5, 0.3417], ["H", 0.0, 0.8333, 0.3417], ["H", 1.0, 0.3333, 0.3417], ["Ga", 0.976, 0.4838, 0.0], ["Ga", 0.1654, 0.8294, 0.0003], ["Ga", 0.0009, 0.9977, 0.0028], ["Ga", 0.1656, 0.3335, 0.0029], ["Ga", 0.325, 0.6593, 0.9987], ["Ga", 0.335, 0.1699, 0.0004], ["Ga", 0.5008, 0.4985, 0.9994], ["Ga", 0.663, 0.8308, 0.0009], ["Ga", 0.5036, 0.0076, 0.998], ["Ga", 0.6826, 0.3315, 0.9998], ["Ga", 0.834, 0.6668, 0.9984], ["Ga", 0.8333, 0.1662, 0.9978], ["N", 0.1552, 0.656, 0.0122], ["N", 0.3324, 0.0001, 0.0126], ["N", 0.168, 0.1667, 0.0147], ["N", 0.3346, 0.5014, 0.0143], ["N", 0.4925, 0.8318, 0.0115], ["N", 0.5086, 0.3322, 0.0122], ["N", 0.6654, 0.6648, 0.0131], ["N", 0.8325, 0.0002, 0.0143], ["N", 0.6694, 0.1618, 0.0147], ["N", 0.829, 0.5032, 0.0159], ["N", 0.0025, 0.8318, 0.0143], ["N", 0.9972, 0.3298, 0.0136], ["Ga", 0.1646, 0.6647, 0.0546], ["Ga", 0.3337, 0.0002, 0.0548], ["Ga", 0.167, 0.1663, 0.056], ["Ga", 0.3344, 0.5013, 0.0555], ["Ga", 0.4987, 0.8336, 0.0543], ["Ga", 0.5023, 0.3337, 0.0545], ["Ga", 0.667, 0.6661, 0.0548], ["Ga", 0.833, 0.0008, 0.0554], ["Ga", 0.6673, 0.1659, 0.0555], ["Ga", 0.8327, 0.5009, 0.0562], ["Ga", 0.0, 0.8322, 0.0555], ["Ga", 0.9986, 0.3324, 0.0555], ["N", 0.0, 0.5, 0.0691], ["N", 0.1667, 0.8333, 0.0691], ["N", 0.0, 0.0, 0.0691], ["N", 0.1667, 0.3333, 0.0691], ["N", 0.3333, 0.6667, 0.0691], ["N", 0.3333, 0.1667, 0.0691], ["N", 0.5, 0.5, 0.0691], ["N", 0.6667, 0.8333, 0.0691], ["N", 0.5, 0.0, 0.0691], ["N", 0.6667, 0.3333, 0.0691], ["N", 0.8333, 0.6667, 0.0691], ["N", 0.8333, 0.1667, 0.0691], ["Ga", 0.0, 0.5, 0.1109], ["Ga", 0.1667, 0.8333, 0.1109], ["Ga", 0.0, 0.0, 0.1109], ["Ga", 0.1667, 0.3333, 0.1109], ["Ga", 0.3333, 0.6667, 0.1109], ["Ga", 0.3333, 0.1667, 0.1109], ["Ga", 0.5, 0.5, 0.1109], ["Ga", 0.6667, 0.8333, 0.1109], ["Ga", 0.5, 0.0, 0.1109], ["Ga", 0.6667, 0.3333, 0.1109], ["Ga", 0.8333, 0.6667, 0.1109], ["Ga", 0.8333, 0.1667, 0.1109], ["N", 0.1667, 0.6667, 0.1245], ["N", 0.3333, 1.0, 0.1245], ["N", 0.1667, 0.1667, 0.1245], ["N", 0.3333, 0.5, 0.1245], ["N", 0.5, 0.8333, 0.1245], ["N", 0.5, 0.3333, 0.1245], ["N", 0.6667, 0.6667, 0.1245], ["N", 0.8333, 1.0, 0.1245], ["N", 0.6667, 0.1667, 0.1245], ["N", 0.8333, 0.5, 0.1245], ["N", 0.0, 0.8333, 0.1245], ["N", 1.0, 0.3333, 0.1245], ["Ga", 0.1667, 0.6667, 0.1663], ["Ga", 0.3333, 1.0, 0.1663], ["Ga", 0.1667, 0.1667, 0.1663], ["Ga", 0.3333, 0.5, 0.1663], ["Ga", 0.5, 0.8333, 0.1663], ["Ga", 0.5, 0.3333, 0.1663], ["Ga", 0.6667, 0.6667, 0.1663], ["Ga", 0.8333, 1.0, 0.1663], ["Ga", 0.6667, 0.1667, 0.1663], ["Ga", 0.8333, 0.5, 0.1663], ["Ga", 0.0, 0.8333, 0.1663], ["Ga", 1.0, 0.3333, 0.1663], ["N", 0.0, 0.5, 0.1799], ["N", 0.1667, 0.8333, 0.1799], ["N", 0.0, 0.0, 0.1799], ["N", 0.1667, 0.3333, 0.1799], ["N", 0.3333, 0.6667, 0.1799], ["N", 0.3333, 0.1667, 0.1799], ["N", 0.5, 0.5, 0.1799], ["N", 0.6667, 0.8333, 0.1799], ["N", 0.5, 0.0, 0.1799], ["N", 0.6667, 0.3333, 0.1799], ["N", 0.8333, 0.6667, 0.1799], ["N", 0.8333, 0.1667, 0.1799], ["Ga", 0.0, 0.5, 0.2217], ["Ga", 0.1667, 0.8333, 0.2217], ["Ga", 0.0, 0.0, 0.2217], ["Ga", 0.1667, 0.3333, 0.2217], ["Ga", 0.3333, 0.6667, 0.2217], ["Ga", 0.3333, 0.1667, 0.2217], ["Ga", 0.5, 0.5, 0.2217], ["Ga", 0.6667, 0.8333, 0.2217], ["Ga", 0.5, 0.0, 0.2217], ["Ga", 0.6667, 0.3333, 0.2217], ["Ga", 0.8333, 0.6667, 0.2217], ["Ga", 0.8333, 0.1667, 0.2217], ["N", 0.1667, 0.6667, 0.2354], ["N", 0.3333, 1.0, 0.2354], ["N", 0.1667, 0.1667, 0.2354], ["N", 0.3333, 0.5, 0.2354], ["N", 0.5, 0.8333, 0.2354], ["N", 0.5, 0.3333, 0.2354], ["N", 0.6667, 0.6667, 0.2354], ["N", 0.8333, 1.0, 0.2354], ["N", 0.6667, 0.1667, 0.2354], ["N", 0.8333, 0.5, 0.2354], ["N", 0.0, 0.8333, 0.2354], ["N", 1.0, 0.3333, 0.2354], ["H", 0.3333, 1.0, 0.2571], ["H", 0.1667, 0.1667, 0.2571], ["H", 0.3333, 0.5, 0.2571], ["H", 0.5, 0.8333, 0.2571], ["H", 0.6667, 0.6667, 0.2571], ["H", 0.6667, 0.1667, 0.2571], ["H", 0.8333, 0.5, 0.2571], ["H", 0.0, 0.8333, 0.2571], ["H", 1.0, 0.3333, 0.2571], ["O", 0.2908, 0.8642, 0.6808], ["Y", 0.1192, 0.7843, 0.7138], ["O", 0.1036, 0.6369, 0.9217], ["O", 0.3614, 0.742, 0.8466], ["O", 0.4556, 0.2128, 0.7553], ["O", 0.8305, 0.6202, 0.8236], ["O", 0.9022, 0.3125, 0.9014], ["O", 0.4624, 0.9775, 0.7702], ["O", 0.4934, 0.3356, 0.6884], ["O", 0.6843, 0.2009, 0.6822], ["O", 0.1905, 0.1447, 0.6898], ["O", 0.9374, 0.0194, 0.8687], ["O", 0.8083, 0.0332, 0.8234], ["Si", 0.3129, 0.3379, 0.9504], ["O", 0.7548, 0.3638, 0.8424], ["Y", 0.7271, 0.2011, 0.9316], ["O", 0.4168, 0.155, 0.8114], ["O", 0.4273, 0.6351, 0.7282], ["Y", 0.7103, 0.9133, 0.7829], ["O", 0.6478, 0.5935, 0.735], ["O", 0.1672, 0.9855, 0.9121], ["Y", 0.4935, 0.9246, 0.8787], ["O", 0.5338, 0.0787, 0.9614], ["O", 0.6875, 0.8419, 0.9622], ["Y", 0.3257, 0.3489, 0.6651], ["Y", 0.095, 0.6072, 0.7753], ["Si", 0.7003, 0.2029, 0.6486], ["O", 0.9653, 0.7755, 0.6837], ["O", 0.8351, 0.6721, 0.6367], ["O", 0.864, 0.6574, 0.9614], ["O", 0.9896, 0.7125, 0.7518], ["Si", 0.3884, 0.6575, 0.8207], ["Si", 0.9687, 0.1988, 0.7482], ["O", 0.036, 0.2462, 0.8376], ["Si", 0.8689, 0.4956, 0.8231], ["O", 0.3213, 0.1975, 0.9605], ["O", 0.8061, 0.1152, 0.759], ["Y", 0.5198, 0.2419, 0.8563], ["O", 0.175, 0.6125, 0.7285], ["Si", 0.9794, 0.8078, 0.65], ["O", 0.2908, 0.9168, 0.8612], ["Y", 0.7639, 0.5945, 0.7736], ["O", 0.8768, 0.4724, 0.789], ["Si", 0.7923, 0.9361, 0.888], ["O", 0.1747, 0.8176, 0.7973], ["O", 0.7814, 0.971, 0.6811], ["Y", 0.0586, 0.9142, 0.779], ["Y", 0.1493, 0.6686, 0.8708], ["O", 0.2005, 0.8397, 0.9598], ["Y", 0.9971, 0.1315, 0.6725], ["O", 0.5426, 0.1481, 0.9009], ["Y", 0.3597, 0.4219, 0.8749], ["O", 0.6516, 0.8052, 0.6358], ["O", 0.5713, 0.4518, 0.8741], ["Y", 0.2608, 0.2274, 0.7328], ["O", 0.5839, 0.0759, 0.8457], ["O", 0.8324, 0.8132, 0.7826], ["O", 0.843, 0.1133, 0.957], ["O", 0.6239, 0.6949, 0.6875], ["Si", 0.3556, 0.7748, 0.6673], ["O", 0.4563, 0.4705, 0.9614], ["O", 0.2564, 0.5875, 0.7983], ["O", 0.5147, 0.4943, 0.6393], ["Y", 0.19, 0.3637, 0.8034], ["Si", 0.2432, 0.7396, 0.9403], ["O", 0.0193, 0.5369, 0.8369], ["Si", 0.5935, 0.6936, 0.7236], ["O", 0.3855, 0.516, 0.8312], ["O", 0.2823, 0.6422, 0.9594], ["O", 0.136, 0.2948, 0.6396], ["O", 0.4898, 0.0587, 0.7176], ["Y", 0.9937, 0.7943, 0.9294], ["O", 0.8534, 0.9195, 0.9185], ["Y", 0.3888, 0.9352, 0.8141], ["O", 0.8292, 0.185, 0.637], ["Si", 0.2745, 0.56, 0.7131], ["O", 0.9646, 0.7388, 0.8827], ["O", 0.1116, 0.8059, 0.6361], ["O", 0.9767, 0.9679, 0.9639], ["O", 0.5204, 0.8588, 0.6779], ["Y", 0.3658, 0.058, 0.9312], ["Si", 0.414, 0.0499, 0.7472], ["Y", 0.8199, 0.2174, 0.8573], ["O", 0.546, 0.0735, 0.6374], ["O", 0.7231, 0.034, 0.8929], ["Si", 0.9609, 0.0761, 0.8346], ["O", 0.3436, 0.1809, 0.6394], ["Si", 0.837, 0.9625, 0.9514], ["O", 0.5821, 0.42, 0.7942], ["Y", 0.4264, 0.1127, 0.6756], ["O", 0.3084, 0.213, 0.8635], ["O", 0.3093, 0.2886, 0.781], ["Y", 0.6956, 0.0563, 0.7158], ["Y", 0.1495, 0.9943, 0.8672], ["O", 0.8218, 0.347, 0.9709], ["O", 0.2426, 0.9849, 0.7406], ["O", 0.2418, 0.3997, 0.709], ["Y", 0.6686, 0.5159, 0.6699], ["O", 0.9425, 0.2012, 0.7135], ["O", 0.7062, 0.3487, 0.6372], ["Y", 0.754, 0.6411, 0.864], ["O", 0.5178, 0.7836, 0.8046], ["O", 0.3455, 0.761, 0.6332], ["Si", 0.6493, 0.8338, 0.6686], ["O", 0.051, 0.1083, 0.7532], ["O", 0.1716, 0.3335, 0.9637], ["Si", 0.448, 0.2745, 0.7877], ["O", 0.279, 0.3451, 0.9175], ["O", 0.0628, 0.3456, 0.7654], ["O", 0.9828, 0.9549, 0.6398], ["O", 0.0588, 0.0221, 0.8213], ["O", 0.6822, 0.79, 0.8742], ["O", 0.2163, 0.5177, 0.885], ["Y", 0.108, 0.4222, 0.9219], ["O", 0.3605, 0.8473, 0.9183], ["O", 0.2888, 0.6157, 0.6798], ["O", 0.664, 0.8521, 0.7351]]}, "definitions": "The barrier for holes is the channel's valence edge less the insulator's, and that for electrons is the insulator's conduction edge less the channel's. By our own rule, the glass's valence edge passes over one filled level for every 20 anions, which in oxides usually puts it 0.2 to 0.7 eV under the highest, and with nitrogen can put it further. Its conduction edge passes over up to as many empty levels that are spread over fewer than ten atoms.", "run_times": ["r²SCAN and HSE06 on the channel's crystal (4 atoms): 11 s on 16 vCPUs (Intel Xeon).", "melt, quench and vibrations of the glass with PET-MAD, 6 runs (108 atoms): 786 to 2,354 s each on 4 vCPUs (AMD EPYC, Intel Xeon).", "r²SCAN relaxation of the glass in the DFT code, 6 runs (108 atoms): 112 to 362 s each on 16 vCPUs (AMD EPYC, Intel Xeon).", "levels of the glass in the DFT code, once with HSE06 and twice with dielectric-dependent PBE0, 6 runs (108 atoms): 221 to 355 s each on 16 vCPUs (AMD EPYC, Intel Xeon).", "melt and quench of the insulator on the channel with PET-MAD, 10 runs (285 atoms): 1,086 to 1,793 s each on 16 vCPUs (AMD EPYC).", "r²SCAN relaxation of the stack in the DFT code, 10 runs (375 atoms): 290 to 603 s each on 16 vCPUs (AMD EPYC, Intel Xeon)."]}